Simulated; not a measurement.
{"formula": "C14H17NO2", "space_group": "P2_1", "property": "Bader charges", "method": {"name": "r²SCAN+rVV10, with Bader's analysis of the density", "program": "our DFT code", "known_error": "In our tests on over 100 crystals, our DFT code's and VASP's mean charges of an element differed by 0.01 e in the median, and by about 0.3 e at most, in perchlorates, where our DFT code's match a calculation with all the electrons."}, "notes": ["Sites are numbered by element in the order of the structure's list, and are given only where an element's atoms differ by 0.05 e or more.", "A Bader charge is not an oxidation state: in a salt it's usually smaller, and in an alloy it also counts how the atoms share the space.", "Our own script averages the atoms' charges, and gives any maximum of the density on a bond between two like atoms of a non-metal or metalloid to those atoms.", "The remaining notes are on the crystal's structure and ground state.", "In a crystal of molecules, the gap in r²SCAN+rVV10 was typically 35 to 45% narrower than by G₀W₀ in our tests."], "structure": {"cell": {"a": 7.388, "b": 8.125, "c": 10.024, "beta": 106.43}, "sites": [["C", "2a", 0.0236, 0, 0.0614], ["C", "2a", 0.0227, 0.5725, 0.7169], ["C", "2a", 0.0774, 0.5824, 0.8614], ["C", "2a", 0.133, 0.9765, 0.3497], ["C", "2a", 0.13, 0.6569, 0.6295], ["C", "2a", 0.1788, 0.9046, 0.129], ["C", "2a", 0.2329, 0.8918, 0.2732], ["C", "2a", 0.2202, 0.9319, 0.7278], ["C", "2a", 0.2543, 0.5363, 0.5749], ["C", "2a", 0.3441, 0.1784, 0.8763], ["C", "2a", 0.3753, 0.0617, 0.766], ["C", "2a", 0.4119, 0.3645, 0.308], ["C", "2a", 0.4267, 0.4882, 0.1975], ["C", "2a", 0.4578, 0.7237, 0.6936], ["H", "2a", 0.0166, 0.51, 0.0512], ["H", "2a", 0.0299, 0.7183, 0.5418], ["H", "2a", 0.1774, 0.9692, 0.4624], ["H", "2a", 0.1993, 0.6562, 0.913], ["H", "2a", 0.183, 0.4903, 0.4716], ["H", "2a", 0.1993, 0.2238, 0.8484], ["H", "2a", 0.2574, 0.8409, 0.0685], ["H", "2a", 0.2988, 0.4338, 0.6487], ["H", "2a", 0.2678, 0.3194, 0.2902], ["H", "2a", 0.3531, 0.8173, 0.3275], ["H", "2a", 0.3226, 0.5857, 0.1894], ["H", "2a", 0.3544, 0.1317, 0.6686], ["H", "2a", 0.3722, 0.1163, 0.9769], ["H", "2a", 0.3938, 0.4285, 0.0953], ["H", "2a", 0.4389, 0.284, 0.8883], ["H", "2a", 0.4565, 0.4226, 0.4106], ["H", "2a", 0.4818, 0.1407, 0.218], ["O", "2a", 0.0542, 0.9661, 0.7165], ["O", "2a", 0.4144, 0.6308, 0.5695], ["N", "2a", 0.2709, 0.7776, 0.7014]], "relaxed_in": "r²SCAN+rVV10", "starting_structure": "a measured one from the Crystallography Open Database"}, "values": {"mean_charges_e": {"C": 0.21, "H": 0.04, "O": -1.17, "N": -1.26}, "charges_of_unlike_sites_e": {"C1": -0.04, "C2": -0.03, "C3": -0.03, "C4": -0.04, "C5": 0.37, "C6": -0.05, "C7": -0.03, "C8": 1.49, "C9": 0.46, "C10": -0.02, "C11": 0.03, "C12": 0.02, "C13": 0.02, "C14": 0.84, "H1": 0.08, "H2": 0.05, "H3": 0.04, "H4": 0.04, "H5": 0.11, "H6": 0.06, "H7": 0.02, "H8": 0.01, "H9": 0.06, "H10": 0.06, "H11": 0.02, "H12": 0.02, "H13": 0.0, "H14": 0.0, "H15": -0.01, "H16": 0.04, "H17": 0.02, "O1": -1.24, "O2": -1.11}, "mean_basin_volumes_Å3": {"C": 9.1, "H": 6.7, "O": 16.4, "N": 10.7}}, "ground_state": {"method": "r²SCAN+rVV10", "program": "our DFT code", "energy_above_hull_meV_per_atom": 150, "magnetic_order": "none"}, "notes_on_the_results": {"notes": ["The remaining notes are on the crystal's structure and ground state.", "Its volume ends 8% smaller than in the measured structure from which it began. The calculation leaves out thermal and zero-point expansion."]}, "run_times": {"this_property": ["Our DFT code, r²SCAN+rVV10 single point with Bader charges (68 atoms, 72 k-points): 23 s on 16 vCPUs (AMD EPYC)."]}}